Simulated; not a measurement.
{"formula": "Ti6Co16Si7", "space_group": "Fm-3m", "property": "orbital make-up of the electronic states", "method": {"name": "r²SCAN, with Löwdin's projections of the states", "program": "our DFT code", "known_error": "In our tests on 61 crystals, our DFT code and VASP agreed within 0.05 eV on a centre and 1 point on a share nine times in ten, but another choice of orbitals often changes a share by 10 to 60% of itself, and typically moves a centre by 0.1 eV, or by 0.3 for an early metal's d and 0.7 for a metal's p."}, "notes": ["Our DFT code projects the states on free atoms' orbitals, made orthogonal by Löwdin's method, and our own script averages over energy, so counts and shares are approximate.", "A shell's centre is the mean energy of the middle 80% of its filled states, over all its element's atoms, and its marks are the means around their 10% and 90% points. Its count includes its share of the bonds, so a formally empty shell has one too.", "Energies are from the Fermi level, and states are counted down to −12 eV, or −17 for Ti 3d and Si 3p. A shell may have gaps between its marks, so its centre is a mean and needn't be a level. Weight in a distant band can pull a mark far out, and the centre too.", "Densities of states are of both spins, and are converged to about 5%, except beside narrow peaks and in dips. Those at the Fermi level are averaged over about 0.1 eV, so beside a steep edge they take in its tail.", "The rest of the states lies in shells that aren't named, such as most elements' outer s, or in no orbital, as between the atoms. Most metals' empty p shells aren't projected on, so their neighbours' counts and shares take in part of that weight.", "The remaining notes are on the crystal's structure and ground state.", "r²SCAN puts the magnetic metals Cr, Fe and Co too low in energy beside many of their compounds, so one that has been made can seem unstable, most of all where that element is among its competing phases.", "r²SCAN can give a metal moments that are too large, or that the real one lacks, and can choose the wrong order."], "values": {"filled_shells": {"Ti 3d": {"electrons_per_atom": 2.9, "centre_eV": -1.85, "lower_mark_eV": -4.9, "upper_mark_eV": -0.3}, "Co 3d": {"electrons_per_atom": 7.9, "centre_eV": -2.19, "lower_mark_eV": -4.4, "upper_mark_eV": -0.6}, "Si 3p": {"electrons_per_atom": 3.2, "centre_eV": -4.38, "lower_mark_eV": -6.4, "upper_mark_eV": -1.3}}, "states_at_the_fermi_level_per_eV_per_atom": 0.51, "mean_states_per_eV_per_atom_in_ranges_from_the_fermi_level": {"−1.5 to 0 eV": 1.23, "−0.3 to 0 eV": 0.81, "0 to 0.3 eV": 0.26, "0 to 1.5 eV": 0.75}, "shares_at_the_fermi_level_percent": {"Co 3d": 53, "Ti 3d": 26, "Si 3p": 9, "the rest": 12}, "states_at_the_fermi_level_per_eV_per_atom_of_its_element": {"Ti 3d": 0.64, "Co 3d": 0.5, "Si 3p": 0.19}}, "structure": {"cell": {"a": 11.077}, "sites": [["Ti", "24e", 0.2938, 0, 0], ["Co", "32f", 0.1188, 0.1188, 0.1188], ["Co", "32f", 0.3292, 0.3292, 0.3292], ["Si", "4a", 0, 0, 0], ["Si", "24d", 0, 0.25, 0.25]], "relaxed_in": "r²SCAN", "starting_structure": "a calculated one from the Materials Project"}, "ground_state": {"method": "r²SCAN", "program": "our DFT code", "energy_above_hull_meV_per_atom": 69, "magnetic_order": "antiferromagnetic"}, "notes_on_the_results": {"notes": ["Within 1.5 eV of the Fermi level the density of states, per eV and atom and averaged over about 0.1 eV, is highest (1.56) at the lower end of that range. Within 1.5 eV of the Fermi level it is lowest (0.24) at +0.20 eV."]}, "run_times": {"this_property": ["Our DFT code, r²SCAN single point with density of states (29 atoms, 6×6×6 k-mesh, 11×11×11 k-mesh for the density of states, spin-polarised): 3.5 min on 16 vCPUs (AMD EPYC)."]}}